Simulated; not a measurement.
{"formula": "Na2GaTiCl6", "space_group": "P1", "property": "band gap", "method": {"name": "HSE06, without phonons or spin–orbit coupling", "program": "dft", "known_error": "In our tests on 44 magnetic insulators of 3d metals, HSE06 missed the measured gap, mostly an edge of absorption, by 0.7 eV on average, and was usually too wide."}, "notes": ["The least direct gap is taken within one spin.", "HSE06 can hold up moments and open a false gap in a compound that is really a metal, as many with one d electron or a mixed valence are.", "Coordinates of k are in the reciprocal axes of the conventional cell.", "The remaining notes are on the crystal's structure and ground state.", "r²SCAN+U+rVV10 can choose the wrong magnetic order, or give one to a crystal that really has none.", "A U can give moments to a compound with one d electron that really has none, as it does the metal SrVO₃, and VO₂, whose ions really pair.", "With a U, an order of the d orbitals can distort a crystal far more than it really does."], "caution": "The crystal's structure or ground state is in some doubt; see the notes after the results.", "values": {"band_gap_eV": 2.38, "gap_type": "indirect", "valence_top_at": "zone-boundary point k = (0.5, 0, 0)", "conduction_bottom_at": "zone-boundary point k = (0.5, −0.5, 0)", "least_direct_gap_eV": 2.52, "least_direct_gap_at": "zone-boundary point k = (0.5, 0, 0)", "sizes_of_the_largest_moments_within_atomic_spheres_μB": {"Ti": 0.83}}, "structure": {"cell": {"a": 6.77, "b": 6.792, "c": 7.338, "alpha": 90.21, "beta": 117.41, "gamma": 119.61}, "sites": [["Na", "1a", 0, 0, 0], ["Na", "1a", 0.0382, 0.522, 0.5559], ["Ga", "1a", 0.4266, 0.712, 0.1377], ["Ti", "1a", 0.3919, 0.1969, 0.5846], ["Cl", "1a", 0.2136, 0.3937, 0.3394], ["Cl", "1a", 0.2406, 0.2771, 0.8004], ["Cl", "1a", 0.5214, 0.1317, 0.3396], ["Cl", "1a", 0.5239, 0.9673, 0.7996], ["Cl", "1a", 0.8368, 0.5644, 0.7975], ["Cl", "1a", 0.9466, 0.8217, 0.3384]], "relaxed_in": "r²SCAN+U+rVV10 (U = 1.4 eV on Ti)", "starting_structure": "a calculated one from the Alexandria database"}, "ground_state": {"method": "r²SCAN+U+rVV10", "program": "dft", "energy_above_hull_meV_per_atom": 72, "band_gap_eV": 1.46, "magnetic_order": "ferromagnetic", "kind_of_order_is_decided_in_this_method": false}, "notes_on_the_results": {"notes": ["Both edges belong to the majority spin.", "The remaining notes are on the crystal's structure and ground state.", "The crystal's structure is within 0.1 Å of space group R3.", "The crystal's relaxation began in space group R3 with 10 atoms in the primitive cell, and didn't keep that symmetry.", "The magnetic order is undecided, since the lowest states are too close to rank with confidence.", "The gap depends on the order: in r²SCAN+U+rVV10 and on the same k-points, another state, with opposed spins and no net moment, has a gap that is 0.19 eV wider."]}, "run_times": {"this_property": ["HSE06 single point with band energies (10 atoms, 3×3×3 k-mesh, bands at 7 k-points, spin-polarised): 66 s on 16 vCPUs (Intel Xeon)."]}}